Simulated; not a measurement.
{"material": "amorphous SiO₂/largely crystalline HfO₂ with an oxide layer of 75% Ti and 25% Mo", "family": "dipole layers between amorphous silica and largely crystalline hafnia", "design": {"dopant": "Ti", "codopant": "Mo", "share": 25}, "added_cations_1e14_per_cm2": {"Mo": 1.81, "Ti": 5.44}, "method": "Learned potentials made this structure. NEP89 quenched the two films, and PET-MAD relaxed them, and then, with every mass set to 25 u, melted the middle of the stack at 5000 K, held it at 3200 K for 4.5 ps, cooled it to 1400 K in 9 ps and then to 100 K, and relaxed it. r²SCAN at 500 eV (PAW, Γ point, dipole correction) then relaxed it for up to 12 steps, towards 0.12 eV/Å. Atoms tagged 0 stayed where the potentials put them, and those tagged 2 moved as one body. The undoped stacks' and crystalline oxides' values were calculated beforehand in the DFT code, with the same PAW files. A threshold shift is the vacuum step of a blank, which is the same stack with a layer of HfO₂, less this stack's.", "check_against_measurements": "This method missed its check: for six elements, differences between mean shifts were 0.32 V off, where 0.25 was allowed and predicting no change gives 0.44. That supports a large change's direction, and not its size. The other quantities are unchecked. No measured shift was compared for Mo. Measured with Ti alone, in other stacks: about +0.25 V for 1 nm of its oxide (Maeng et al., Applied Physics Letters 96, 082905, 2010).", "limits": "There is no silicon channel, gate metal or fixed charge, and the layer was put at the interface by hand. The potentials have no explicit long-range electrostatics. PET-MAD's energies favour large dipoles more than r²SCAN's do, so it probably exaggerates differences between layers. The slab's free faces can set its gap. The melt's height is fixed by an assumed volume for each oxide, which the added thickness mostly repeats.", "note": "This is one small glass. Its step scatters from glass to glass by 0.6 to 1.2 V, depending on the layer, so only the mean of many is a prediction. A state's shares are as the DFT code divides it among the atoms, and another division would give other shares.", "zero_of_the_shifts": "The blank only adds HfO₂ to HfO₂, which should shift nothing, yet its vacuum step lies 0.26 ± 0.05 V from that of the stack with no layer, for an unknown cause. So the zero of these shifts is unsure by about that much, and those from the blank were mostly more negative than the measured ones. This layer's mean shift is negative from the blank and positive from the stack with no layer, so the calculation doesn't show which way it moves a threshold.", "threshold_shift_of_all_cells_V": {"mean": -0.128, "standard_error": 0.061, "cells": 125, "mean_from_the_stack_with_no_layer": 0.131}, "r2SCAN": {"vacuum_step_hafnia_less_silica_eV": -1.111, "slab_gap_eV": 1.974, "highest_filled_state_shares": {"Si": 0.0, "O": 0.95, "Hf": 0.05, "Mo": 0.0, "Ti": 0.0}, "lowest_empty_state_shares": {"Si": 0.01, "O": 0.34, "Hf": 0.02, "Mo": 0.55, "Ti": 0.08}, "threshold_shift_V": -0.73, "largest_force_left_eV_per_angstrom": 0.111, "dopants": {"Mo": {"effective_coordination_number": 4.07, "oxygen_bond_angstrom": 1.79, "share_of_its_oxygens_on_Si": 0.33, "share_of_its_oxygens_on_Hf": 0.11}, "Ti": {"effective_coordination_number": 4.17, "oxygen_bond_angstrom": 1.852, "share_of_its_oxygens_on_Si": 0.36, "share_of_its_oxygens_on_Hf": 0.45}}, "Si_O_Si_bridges": 43, "oxygens_on_one_Si": 11, "O_O_bonds": 0}, "structure_from_the_learned_potentials": {"cell_angstrom": [10.5, 10.5, 29.0], "elements": "Si O O O O Si Si O O O Si O Si O O Si Si O Si Si O O O O O O O Si O O Si O O O O O O O Si O Si Si O O Si O Si O O O O Si O O O O Si O O O Si O O Si O O Si O O Si Si Si O O O O Hf O O Hf Hf O O O O O Hf O O O O O Hf O O O Hf O O O O O O Hf O O Hf Hf Hf O O O O O Hf O O Hf Hf Hf O O Hf O O Hf O O O O Hf Hf O O Hf O Hf O Hf Hf O Hf Hf O O O O O Mo O Ti O Ti O Mo Ti O O O O O O O O Ti O Ti O O Ti", "tags": "11111010010010001101010101001101001111001001101010010010000111100101101111211121121112111212112221221111212212122111111222222121212211222212222211111111111111111111111111", "positions_angstrom": [[8.651, 4.889, 11.427], [7.287, 8.203, 12.01], [2.876, 8.665, 10.624], [0.494, 8.886, 11.548], [7.693, 5.17, 12.683], [1.683, 9.349, 5.73], [9.08, 7.107, 9.33], [3.358, 4.165, 8.326], [4.925, 0.256, 5.488], [8.989, 10.127, 12.449], [9.61, 0.079, 5.915], [5.833, 0.377, 7.955], [2.942, 1.918, 11.308], [0.012, 7.313, 8.607], [5.95, 8.423, 5.158], [5.747, 9.278, 8.224], [8.624, 2.533, 9.761], [1.344, 4.968, 9.752], [7.364, 8.308, 6.002], [5.566, 10.374, 13.491], [2.105, 6.207, 7.574], [8.913, 2.28, 13.172], [8.967, 1.576, 5.736], [8.257, 4.265, 15.096], [4.511, 8.769, 7.279], [5.76, 8.758, 9.734], [7.072, 8.589, 7.586], [4.584, 9.181, 5.685], [10.219, 2.833, 9.849], [2.294, 0.477, 11.705], [1.116, 0.447, 8.035], [4.028, 2.301, 12.469], [8.209, 4.13, 6.427], [3.106, 8.949, 5.007], [10.173, 4.462, 11.859], [2.224, 6.662, 12.26], [8.163, 1.343, 10.755], [5.318, 10.0, 11.906], [8.014, 2.541, 6.659], [8.266, 6.064, 8.327], [9.326, 8.723, 11.676], [0.682, 6.831, 7.202], [0.907, 7.991, 6.124], [9.118, 10.297, 18.314], [5.836, 8.586, 11.341], [1.533, 2.036, 8.02], [8.203, 1.041, 12.356], [8.243, 2.182, 8.23], [8.987, 6.238, 10.665], [2.145, 10.183, 7.042], [6.48, 2.259, 6.251], [1.691, 9.72, 10.87], [10.131, 0.107, 7.472], [10.202, 5.732, 6.546], [0.543, 3.222, 14.49], [7.892, 6.78, 5.833], [8.597, 5.654, 6.777], [3.987, 2.076, 7.06], [8.492, 9.428, 5.595], [8.885, 8.565, 10.075], [0.667, 3.85, 10.707], [3.592, 6.306, 9.901], [7.926, 3.864, 10.403], [5.31, 1.259, 6.692], [0.48, 10.253, 5.036], [3.474, 1.97, 9.757], [3.064, 2.584, 8.258], [1.167, 10.356, 9.502], [4.828, 7.395, 11.824], [2.675, 5.5, 8.893], [3.333, 7.23, 11.22], [7.106, 4.895, 14.152], [3.744, 0.291, 20.379], [6.822, 0.929, 13.138], [1.976, 9.293, 22.179], [8.749, 8.504, 15.263], [9.21, 1.21, 19.86], [6.173, 3.071, 18.883], [8.974, 9.293, 22.178], [7.028, 9.445, 18.472], [1.899, 6.568, 19.776], [3.726, 8.966, 23.992], [3.832, 2.889, 19.805], [5.065, 0.987, 14.705], [0.488, 2.57, 19.815], [1.972, 1.32, 21.978], [5.32, 6.632, 16.504], [1.01, 5.932, 14.813], [3.61, 5.506, 20.326], [5.475, 4.041, 22.178], [4.049, 5.454, 17.663], [8.976, 4.045, 22.181], [5.216, 4.805, 19.286], [5.539, 0.341, 18.264], [3.725, 1.274, 23.932], [0.224, 6.526, 23.942], [3.727, 10.406, 22.461], [8.708, 2.91, 19.079], [7.226, 6.525, 23.937], [1.976, 4.044, 22.176], [7.259, 0.387, 20.224], [3.139, 3.595, 15.075], [3.314, 9.164, 16.458], [5.361, 1.481, 19.894], [0.228, 3.715, 23.991], [5.817, 8.139, 17.562], [5.475, 7.82, 23.568], [0.224, 10.408, 22.462], [2.451, 5.256, 16.224], [7.224, 3.715, 23.993], [7.065, 5.324, 20.281], [0.224, 8.968, 23.991], [8.973, 1.321, 21.981], [6.452, 5.306, 17.55], [7.72, 3.783, 17.57], [7.74, 8.043, 19.602], [1.803, 3.044, 11.481], [0.146, 4.09, 18.509], [8.81, 6.477, 19.852], [8.974, 7.821, 23.568], [8.976, 6.572, 21.984], [3.727, 6.524, 23.94], [5.475, 2.569, 23.567], [5.473, 1.32, 21.981], [0.225, 1.274, 23.934], [2.262, 1.665, 19.966], [7.223, 8.966, 23.992], [0.214, 5.256, 20.305], [5.473, 6.568, 21.984], [0.016, 7.723, 19.544], [8.975, 2.569, 23.567], [1.974, 7.822, 23.571], [7.319, 10.219, 16.571], [7.033, 2.331, 16.329], [0.226, 5.16, 22.468], [5.476, 9.291, 22.176], [3.726, 5.158, 22.466], [7.226, 1.273, 23.938], [0.887, 9.325, 18.708], [7.226, 5.156, 22.466], [1.974, 6.572, 21.987], [1.975, 2.569, 23.564], [7.226, 10.407, 22.464], [3.725, 3.715, 23.991], [9.674, 3.165, 16.775], [3.902, 9.606, 13.801], [1.376, 5.733, 17.972], [1.771, 3.404, 17.328], [9.531, 2.718, 14.948], [1.324, 8.569, 14.251], [2.564, 1.881, 16.74], [6.755, 6.398, 14.77], [0.83, 7.006, 13.447], [0.424, 9.297, 16.758], [2.605, 9.621, 14.994], [4.431, 2.785, 14.175], [2.491, 8.293, 19.11], [9.052, 5.337, 18.171], [3.671, 6.565, 15.407], [5.772, 4.003, 14.152], [0.407, 0.065, 20.317], [9.661, 0.913, 15.306], [9.47, 7.552, 12.913], [1.997, 0.77, 18.141], [5.921, 1.001, 16.484], [2.108, 0.855, 15.192], [9.286, 9.924, 16.3], [4.299, 2.022, 16.859], [6.326, 9.119, 14.266], [7.648, 7.946, 13.962]]}, "structure_after_r2SCAN": {"cell_angstrom": [10.5, 10.5, 29.0], "elements": "Si O O O O Si Si O O O Si O Si O O Si Si O Si Si O O O O O O O Si O O Si O O O O O O O Si O Si Si O O Si O Si O O O O Si O O O O Si O O O Si O O Si O O Si O O Si Si Si O O O O Hf O O Hf Hf O O O O O Hf O O O O O Hf O O O Hf O O O O O O Hf O O Hf Hf Hf O O O O O Hf O O Hf Hf Hf O O Hf O O Hf O O O O Hf Hf O O Hf O Hf O Hf Hf O Hf Hf O O O O O Mo O Ti O Ti O Mo Ti O O O O O O O O Ti O Ti O O Ti", "tags": "11111010010010001101010101001101001111001001101010010010000111100101101111211121121112111212112221221111212212122111111222222121212211222212222211111111111111111111111111", "positions_angstrom": [[8.658, 4.915, 11.368], [7.28, 8.208, 11.977], [2.814, 8.684, 10.639], [0.401, 8.955, 11.538], [7.633, 5.217, 12.555], [1.683, 9.349, 5.73], [9.073, 7.129, 9.31], [3.358, 4.165, 8.326], [4.925, 0.256, 5.488], [8.857, 10.12, 12.491], [9.61, 0.079, 5.915], [5.833, 0.377, 7.955], [2.937, 1.929, 11.303], [0.012, 7.313, 8.607], [5.95, 8.423, 5.158], [5.747, 9.278, 8.224], [8.655, 2.54, 9.741], [1.344, 4.98, 9.748], [7.364, 8.308, 6.002], [5.55, 10.478, 13.433], [2.105, 6.207, 7.574], [8.93, 2.307, 13.117], [8.967, 1.576, 5.736], [8.334, 4.4, 14.944], [4.511, 8.769, 7.279], [5.732, 8.738, 9.723], [7.072, 8.589, 7.586], [4.584, 9.181, 5.685], [10.249, 2.832, 9.84], [2.252, 0.506, 11.709], [1.116, 0.447, 8.035], [4.051, 2.303, 12.437], [8.209, 4.13, 6.427], [3.106, 8.949, 5.007], [10.159, 4.466, 11.841], [2.188, 6.666, 12.225], [8.206, 1.342, 10.723], [5.329, 10.031, 11.862], [8.014, 2.541, 6.659], [8.266, 6.064, 8.327], [9.227, 8.742, 11.648], [0.682, 6.831, 7.202], [0.907, 7.991, 6.124], [9.262, 10.434, 18.191], [5.818, 8.598, 11.332], [1.533, 2.036, 8.02], [8.176, 1.091, 12.325], [8.243, 2.182, 8.23], [9.048, 6.272, 10.65], [2.145, 10.183, 7.042], [6.48, 2.259, 6.251], [1.637, 9.749, 10.88], [10.131, 0.107, 7.472], [10.202, 5.732, 6.546], [0.615, 3.301, 14.327], [7.892, 6.78, 5.833], [8.597, 5.654, 6.777], [3.987, 2.076, 7.06], [8.492, 9.428, 5.595], [8.829, 8.589, 10.031], [0.674, 3.862, 10.704], [3.584, 6.329, 9.894], [7.954, 3.885, 10.34], [5.31, 1.259, 6.692], [0.48, 10.253, 5.036], [3.468, 1.964, 9.753], [3.064, 2.584, 8.258], [1.146, 10.37, 9.499], [4.789, 7.437, 11.837], [2.675, 5.5, 8.893], [3.304, 7.253, 11.21], [7.132, 5.007, 14.057], [3.853, 0.494, 20.248], [6.748, 1.087, 13.026], [2.092, 9.484, 22.045], [8.814, 8.585, 15.287], [9.33, 1.366, 19.731], [6.304, 3.23, 18.77], [9.09, 9.484, 22.044], [7.105, 9.596, 18.336], [2.009, 6.746, 19.646], [3.842, 9.158, 23.858], [3.959, 3.082, 19.668], [5.09, 1.095, 14.664], [0.592, 2.738, 19.7], [2.087, 1.511, 21.844], [5.386, 6.778, 16.379], [1.024, 6.036, 14.786], [3.722, 5.691, 20.192], [5.591, 4.232, 22.044], [4.132, 5.586, 17.535], [9.092, 4.236, 22.047], [5.308, 4.957, 19.161], [5.616, 0.498, 18.144], [3.84, 1.465, 23.798], [0.34, 6.717, 23.809], [3.842, 10.596, 22.327], [8.835, 3.041, 18.917], [7.341, 6.716, 23.803], [2.092, 4.235, 22.042], [7.369, 0.551, 20.087], [3.165, 3.7, 14.969], [3.371, 9.22, 16.392], [5.486, 1.648, 19.768], [0.343, 3.906, 23.857], [5.916, 8.294, 17.416], [5.59, 8.011, 23.434], [0.34, 10.598, 22.328], [2.537, 5.383, 16.114], [7.339, 3.906, 23.859], [7.188, 5.494, 20.139], [0.34, 9.159, 23.857], [9.088, 1.512, 21.847], [6.529, 5.461, 17.417], [7.818, 3.961, 17.452], [7.867, 8.217, 19.452], [1.822, 3.078, 11.481], [0.244, 4.26, 18.397], [8.921, 6.648, 19.72], [9.09, 8.012, 23.435], [9.092, 6.763, 21.85], [3.842, 6.715, 23.806], [5.59, 2.76, 23.433], [5.588, 1.511, 21.848], [0.34, 1.465, 23.8], [2.384, 1.868, 19.848], [7.339, 9.157, 23.858], [0.318, 5.431, 20.178], [5.588, 6.759, 21.85], [0.136, 7.895, 19.4], [9.091, 2.76, 23.433], [2.09, 8.013, 23.438], [7.428, 10.412, 16.48], [7.141, 2.501, 16.197], [0.341, 5.35, 22.335], [5.592, 9.482, 22.042], [3.842, 5.349, 22.333], [7.341, 1.464, 23.805], [1.015, 9.496, 18.592], [7.341, 5.348, 22.332], [2.089, 6.763, 21.853], [2.091, 2.76, 23.43], [7.342, 10.598, 22.331], [3.84, 3.906, 23.858], [9.781, 3.352, 16.631], [3.908, 9.749, 13.773], [1.485, 5.887, 17.858], [1.852, 3.542, 17.231], [9.606, 2.836, 14.844], [1.358, 8.654, 14.146], [2.654, 2.034, 16.625], [6.814, 6.517, 14.685], [0.817, 7.08, 13.409], [0.606, 9.485, 16.615], [2.606, 9.705, 14.966], [4.475, 2.878, 14.116], [2.618, 8.478, 19.017], [9.152, 5.499, 18.041], [3.742, 6.68, 15.272], [5.783, 4.138, 14.122], [0.534, 0.241, 20.19], [9.756, 1.039, 15.248], [9.432, 7.602, 12.914], [2.115, 0.943, 18.035], [6.024, 1.178, 16.386], [2.167, 0.961, 15.134], [9.411, 10.052, 16.227], [4.397, 2.22, 16.741], [6.366, 9.261, 14.222], [7.705, 8.092, 13.959]]}, "run_times": ["melt and quench of 2 cells with the learned potential PET-MAD, 64 runs (170 atoms): 2,052 to 5,872 s each on 4 vCPUs (AMD EPYC, Intel Xeon).", "r²SCAN relaxation, 127 runs (170 atoms): 117 to 719 s each on 16 vCPUs (AMD EPYC, Intel Xeon).", "HSE06 single point, 4 runs (170 atoms): 478 to 1,026 s each on 16 vCPUs (AMD EPYC, Intel Xeon)."]}